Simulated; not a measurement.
{"formula": "Y3Mg3Pd2Au", "space_group": "P-62m", "property": "Bader charges", "method": {"name": "r²SCAN, with Bader's analysis of the density", "program": "our DFT code", "known_error": "In our tests on over 100 crystals, our DFT code's and VASP's mean charges of an element differed by 0.01 e in the median, and by about 0.3 e at most, in perchlorates, where our DFT code's match a calculation with all the electrons."}, "notes": ["A Bader charge is not an oxidation state: in a salt it's usually smaller, and in an alloy it also counts how the atoms share the space.", "Our own script averages the atoms' charges, and gives any maximum of the density on a bond between two like atoms of a non-metal or metalloid to those atoms.", "Electrons between the atoms, as in an electride, count as an atom's unless the density has a maximum there.", "The values leave out spin–orbit coupling."], "structure": {"cell": {"a": 7.443, "c": 4.119}, "sites": [["Y", "3f", 0.4136, 0, 0], ["Mg", "3g", 0.7524, 0, 0.5], ["Pd", "2d", "1/3", "2/3", 0.5], ["Au", "1a", 0, 0, 0]], "relaxed_in": "r²SCAN", "starting_structure": "a calculated one from the Open Quantum Materials Database"}, "values": {"mean_charges_e": {"Y": 1.6, "Mg": 1.36, "Pd": -2.76, "Au": -3.34}, "mean_basin_volumes_Å3": {"Y": 17.4, "Mg": 8.0, "Pd": 38.5, "Au": 44.4}}, "ground_state": {"method": "r²SCAN", "program": "our DFT code", "energy_above_hull_meV_per_atom": 8, "magnetic_order": "none"}, "run_times": {"this_property": ["Our DFT code, r²SCAN single point with Bader charges (9 atoms, 588 k-points): 30 s on 4 vCPUs (AMD EPYC)."]}}